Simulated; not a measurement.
{"formula": "Ce2RuAl", "space_group": "P6_3cm", "property": "magnetic ordering temperature, exchange couplings and magnons", "method": {"name": "r²SCAN linear response, with a classical Monte Carlo", "program": "The DFT code and UppASD 6.0.2"}, "notes": ["The spins are turned slightly, with all the electrons free to relax, and the energy is mapped on E = −Σ J e·e over pairs of unit vectors, so a positive J favours parallel spins.", "The response is on a k-mesh of 245 points, with 252 empty bands and a smearing of 0.1 eV.", "The Curie–Weiss temperature is much rougher than an ordering temperature, and can have the wrong sign where couplings compete.", "An element's sites are numbered as they come in the structure.", "The remaining notes are on the crystal's structure and ground state.", "r²SCAN leaves the 4f electron of trivalent Ce at the Fermi level, which can make an insulator a metal. A partly filled 4f shell has several states in r²SCAN, and a calculation can end in one that is up to 0.1 eV per atom above the lowest.", "r²SCAN can give a metal moments that are too large, or that the real one lacks, and can choose the wrong order."], "caution": "Some of these results are doubtful; see the notes after them.", "structure": {"cell": {"a": 7.821, "c": 9.847}, "sites": [["Ce", "6c", 0.2543, 0, 0], ["Ce", "6c", 0.4225, 0, 0.3188], ["Ru", "6c", 0.3484, 0, 0.6659], ["Al", "2a", 0, 0, 0.2477], ["Al", "4b", "1/3", "2/3", 0.0848]], "relaxed_in": "r²SCAN", "starting_structure": "a calculated one from the Materials Project"}, "values": {"curie_temperature_K": null}, "ground_state": {"method": "r²SCAN", "program": "dft", "energy_above_hull_meV_per_atom": 0, "magnetic_order": "ferromagnetic", "kind_of_order_is_decided_in_this_method": false}, "notes_on_the_results": {"notes": ["Because of the f moments of Ce, none of the figures below is given as a value.", "In this calculation it is a metal. Its spins are Ce1 0.87 μB, with what they induce around them. The moment on Ce2 (0.21 μB) counts as induced, and not as a spin. Spin–orbit coupling is left out, and the functional describes the f moments of Ce badly, so what follows may be far from the truth.", "The chief couplings in meV, each with the first atom's number of such neighbours: Ce1–Ce1 +9.3 (2 at 3.44 Å), +1.8 (4 at 5.14 Å), +0.8 (4 at 5.31 Å), +1.4 (2 at 6.25 Å), +0.41 (2 at 6.33 Å), −0.8 (2 at 7.82 Å), −0.2 (4 at 7.82 Å). They are chosen by strength, number and nearness, and the strongest left out is Ce1–Ce1 −0.5 (2 at 10.10 Å).", "All of one atom's couplings add up to: Ce1 +29.6 meV. The model fades them out between 7 and 14 Å, and each sum is of the faded ones, though the chief couplings are given whole.", "In the model this order is stable against every small turn, so no spiral, canting or other order lies lower.", "In a classical Monte Carlo (UppASD) it orders at 67 K, against 114 K in mean field. Moments this small change their size as they turn, which the model leaves out, so the temperatures may be wrong by a factor of two or more. The Curie–Weiss temperature is +114 K.", "Magnons, by UppASD's linear spin-wave theory without anisotropy: their band is 107 meV wide, and the stiffness D of ħω = Dq² is 115 meV Å², the geometric mean of three principal values that run from 79 to 240. That is an exchange stiffness A of 0.46 pJ/m. The higher magnons would be broadened by the electrons' spin flips. The model holds these small moments at a fixed size, so its magnons may be far off.", "The remaining notes are on the crystal's structure and ground state.", "The magnetic order is undecided, since the lowest states are too close to rank with confidence."]}, "run_times": {"this_property": ["r²SCAN single point (24 atoms, 48 k-points, spin-polarised, light settings): 50 s on 4 vCPUs (AMD EPYC).", "r²SCAN single point with exchange couplings (24 atoms, 245 k-points, spin-polarised): 42 min on 32 vCPUs (AMD EPYC).", "UppASD, classical Heisenberg Monte Carlo temperature scan with the model's ground state and spin waves (6 spins and 378 couplings per cell, supercells of some thousands of spins): 19 s on 16 vCPUs (Intel Xeon).", "Together these used 22 vCPU-hours."]}}